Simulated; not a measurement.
{"formula": "AlF3", "space_group": "Cmcm", "property": "vacancy", "of": {"defect": "F vacancy", "site": ["F", "4c", 0, 0.0274, 0.25], "charge": 0}, "method": {"name": "r²SCAN supercell, relaxed in a fixed cell", "program": "dft", "known_error": "In 25 pure metals the vacancy's energy was 0.3 eV from the measured one on average and up to 1.1 eV off, and five vacancies other than O's in compounds with a gap were 0.2 to 1.1 eV too low; no alloy or metallic compound was checked, and of magnetic compounds only two oxides, whose O vacancies were 0.3 and 0.9 eV too high."}, "notes": ["It is in a supercell of 72 atoms that repeats every 9.9 Å.", "In the compound the chemical potential of F is at most its element's, and wherever it is lower, the vacancy costs less by as much.", "Only the neutral defect was calculated, though in a crystal with a gap a charged one may cost less.", "An element's sites are numbered in the order in which the structure lists them.", "The remaining notes are on the crystal's structure and ground state.", "A real form can lie above another if it is made at high pressure or temperature. DFT can also misrank two forms, as r²SCAN puts rutile above anatase, and hcp Co above bcc.", "The gap of a halide in r²SCAN is typically 25 to 35% too narrow, by our tests."], "structure": {"cell": {"a": 6.927, "b": 11.936, "c": 7.083}, "sites": [["Al", "4a", 0, 0, 0], ["Al", "8d", 0.25, 0.25, 0], ["F", "4c", 0, 0.0274, 0.25], ["F", "8f", 0, 0.2861, 0.0355], ["F", "8g", 0.2223, 0.7269, 0.25], ["F", "16h", 0.1841, 0.1051, 0.5313]], "relaxed_in": "r²SCAN", "starting_structure": "a measured one from the Crystallography Open Database"}, "values": {"formation_energy_with_its_atom_put_in_its_element_eV": 7.26, "the_same_with_no_atom_moved_eV": 7.31, "element_as": "F₂ molecules", "change_of_net_moment_muB": 1.0}, "ground_state": {"method": "r²SCAN", "program": "dft", "energy_above_hull_meV_per_atom": 8, "magnetic_order": "none"}, "notes_on_the_results": {"notes": ["Of the sites that DFT relaxed, the cheapest is F1.", "Relaxing moves the nearest atoms: 2 Al by 0.08 Å inwards.", "The crystal's gap in r²SCAN is 8.91 eV, and the vacancy leaves 1.0 electrons in it, about 5.2 eV above the valence band, and 1.0 empty states in it, about 7.6 eV above the valence band.", "A learned potential (PET-OMat) gave DFT its first guesses, and found no other low minimum by pushing the atoms around this vacancy. Also relaxed: F4, at the same energy (its largest move is F's 0.09 Å and its highest filled level lies about 5.2 eV above the valence band); F3, at the same energy (its largest move is F's 0.11 Å and its highest filled level lies about 5.3 eV above the valence band); F2, at the same energy (its largest move is F's 0.09 Å and its highest filled level lies about 5.2 eV above the valence band).", "The remaining notes are on the crystal's structure and ground state.", "The crystal lies 8 meV per atom above another structure of this formula, a measured one (COD 1000467) in space group R-3c."]}, "run_times": {"this_property": ["The learned potential PET-OMat, relaxations of a supercell with a vacancy (71 atoms, 4 defect positions): 88 s on 16 vCPUs (AMD EPYC).", "r²SCAN relaxation in a fixed cell, 9 runs (9 k-points): from 20 s (71 atoms, 6 steps) to 56 s (71 atoms, spin-polarised, 4 steps) on 16 vCPUs (AMD EPYC), summing to 4.5 min.", "r²SCAN single point, 16 runs (71 atoms, spin-polarised): from 20 s (9 k-points) to 68 s (24 k-points) on 16 vCPUs (AMD EPYC), summing to 9.1 min.", "r²SCAN single point, 2 runs (24 atoms): 7 s (3×3×3 k-mesh) and 13 s (72 k-points) on 4 vCPUs (AMD EPYC).", "Together these used 4.0 vCPU-hours.", "Its runs, timed or not, include those on the perfect crystal, but not any shared ones behind its element's energy."]}}